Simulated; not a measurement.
{"formula": "LaYSb2O8", "space_group": "I-4", "property": "band gap", "method": {"name": "HSE06, without phonons or spin–orbit coupling, but for the values that name the coupling", "program": "dft"}, "notes": ["The change that spin–orbit coupling makes to the gap is from HSE06 made self-consistent with it."], "structure": {"cell": {"a": 5.32, "c": 11.421}, "sites": [["La", "2a", 0, 0, 0], ["Y", "2c", 0, 0.5, 0.25], ["Sb", "2b", 0, 0, 0.5], ["Sb", "2d", 0, 0.5, 0.75], ["O", "8g", 0.1637, 0.2512, 0.4104], ["O", "8g", 0.1811, 0.7484, 0.8335]], "relaxed_in": "r²SCAN", "starting_structure": "a calculated one from the Alexandria database"}, "values": {"band_gap_eV": 4.46, "gap_type": "direct", "valence_top_at": "Γ", "conduction_bottom_at": "Γ", "least_direct_gap_eV": 4.46, "band_gap_with_spin_orbit_eV": 4.44, "least_direct_gap_with_spin_orbit_eV": 4.44}, "ground_state": {"method": "r²SCAN", "program": "dft", "energy_above_hull_meV_per_atom": 69, "band_gap_eV": 3.33, "band_gap_with_spin_orbit_eV": 3.31, "magnetic_order": "none"}, "notes_on_the_results": {"on_the_method": {"known_error": "In our tests on crystals other than halides to which it gave 4 to 6 eV, HSE06 missed 14 measured band gaps by 0.4 eV on average, nearly always too narrow, and 28 edges of absorption by as much, either way."}}, "run_times": {"this_property": ["HSE06 single point with band energies, 2 runs (12 atoms, 32 k-points): 18 s (bands at 1 k-point) and 23 s (bands at 3 k-points) on 16 vCPUs (AMD EPYC).", "HSE06+SOC single point with band energies (12 atoms, 32 k-points, bands at 1 k-point): 2.4 min on 16 vCPUs (AMD EPYC).", "Together these used 50 vCPU-minutes."]}}